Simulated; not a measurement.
{"formula": "Y8Si3Te4S", "space_group": "R-3m", "property": "Bader charges", "method": {"name": "r²SCAN+rVV10, with Bader's analysis of the density", "program": "our DFT code", "known_error": "In our tests on over 100 crystals, our DFT code's and VASP's mean charges of an element differed by 0.01 e in the median, and by about 0.3 e at most, in perchlorates, where our DFT code's match a calculation with all the electrons."}, "notes": ["A Bader charge is not an oxidation state: in a salt it's usually smaller, and in an alloy it also counts how the atoms share the space.", "Our own script averages the atoms' charges, and gives any maximum of the density on a bond between two like atoms of a non-metal or metalloid to those atoms.", "Electrons between the atoms, as in an electride, count as an atom's unless the density has a maximum there.", "The values leave out spin–orbit coupling."], "structure": {"cell": {"a": 8.355, "c": 21.124}, "sites": [["Y", "6c", 0, 0, 0.24], ["Y", "18h", 0.1646, 0.8354, 0.0944], ["Si", "9d", 0.5, 0, 0.5], ["Te", "3a", 0, 0, 0], ["Te", "9e", 0.5, 0, 0], ["S", "3b", 0, 0, 0.5]], "relaxed_in": "r²SCAN+rVV10", "starting_structure": "a calculated one from the Alexandria database"}, "values": {"mean_charges_e": {"Y": 1.72, "Si": -2.17, "Te": -1.41, "S": -1.6}, "mean_basin_volumes_Å3": {"Y": 16.4, "Si": 34.8, "Te": 39.9, "S": 29.9}}, "ground_state": {"method": "r²SCAN+rVV10", "program": "our DFT code", "energy_above_hull_meV_per_atom": 5, "magnetic_order": "none"}, "run_times": {"this_property": ["Our DFT code, r²SCAN+rVV10 single point with Bader charges (16 atoms, 8×8×8 k-mesh): 32 s on 16 vCPUs (AMD EPYC)."]}}